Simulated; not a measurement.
{"formula": "Ti3RhPdIn3", "space_group": "P-6", "property": "plasma frequency and Fermi velocity", "method": {"name": "r²SCAN", "program": "The DFT code and BoltzTraP2 26.3.1", "known_error": "In our tests on 28 metals, its plasma frequencies missed the measured ones by 13% in the median and were mostly too high, most of all in the magnets Fe and FeSn, at 1.7 and 2.6 times the measured."}, "notes": ["BoltzTraP2 interpolated the bands from 435 irreducible k-points. The sums over the Fermi surface are at 300 K, without spin–orbit coupling. The plasma frequency is Drude's, unscreened. All electrons are taken to have one mean free path λ, which isn't calculated. Correlations that make electrons heavier are left out."], "values": {"plasma_frequency_eV": 3.02, "rms_fermi_velocity_1e5_m_per_s": 2.92, "resistivity_times_mean_free_path_1e-16_ohm_m2": 17.8, "lowest_plasma_frequency_eV": 2.21, "highest_plasma_frequency_eV": 4.19, "resistivity_times_mean_free_path_along_best_axis_1e-16_ohm_m2": 11.3, "resistivity_times_mean_free_path_along_worst_axis_1e-16_ohm_m2": 25.0}, "structure": {"cell": {"a": 7.287, "c": 3.115}, "sites": [["Ti", "3j", 0.0727, 0.3172, 0], ["Rh", "1b", 0, 0, 0.5], ["Pd", "1d", "1/3", "2/3", 0.5], ["In", "3k", 0.4321, 0.3405, 0.5]], "relaxed_in": "r²SCAN", "starting_structure": "a calculated one from the Open Quantum Materials Database"}, "ground_state": {"method": "r²SCAN", "program": "dft", "energy_above_hull_meV_per_atom": 11, "magnetic_order": "none"}, "notes_on_the_results": {"notes": ["The plasma frequency is 2.21 eV in the ab plane and 4.19 along c, with a root mean square of 3.02. On their own k-mesh, these sums have 0.73 states per eV and atom at the Fermi level.", "The resistivity times λ is 25.0 × 10⁻¹⁶ Ω m² in the ab plane and 11.3 along c, with a harmonic mean of 17.8."]}, "run_times": {"this_property": ["r²SCAN single point with band energies (8 atoms, 468 k-points, bands at 72 k-points): 22 s on 4 vCPUs (AMD EPYC).", "r²SCAN single point with band energies, 4 runs (8 atoms, 468 k-points): from 13 s (bands at 165 k-points) to 19 s (bands at 320 k-points) on 16 vCPUs (AMD EPYC), summing to 65 s.", "BoltzTraP2, band interpolation and Boltzmann transport, 3 runs (8 atoms, 6 bands): from 5 s (165 irreducible k-points) to 7 s (72 irreducible k-points) on 4 vCPUs (AMD EPYC), summing to 17 s.", "Together these used 20 vCPU-minutes."]}}